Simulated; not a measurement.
{"fragment": "CO2", "formula": "CO2", "face": "Ti₅Si₃(0001)", "about": "Part of a network of reactions for the thermal atomic layer deposition of Ti5Si3 on itself. The slab was cut from the crystal at rev-vdW-DF2's lattice (a = 7.444, c = 5.105 Å), and is 7.7 Å thick, with its lowest 53% of atoms held and Si and Ti outermost. In rev-vdW-DF2 it had the lowest surface energy of 13 endings of 3 low-index faces that aren't polar, each in its smallest cell, at chemical potentials midway between those of the film's equilibria with its two neighbouring solids. It's a magnet in rev-vdW-DF2, with up to 0.3 μB on an atom, and the learned potentials that proposed its structures take no spin. In rev-vdW-DF2's tests of this slab with Cl, CO and an adatom, a finer k-mesh than the energies' moved an energy of adsorption by up to 0.005 eV (0.2%), and more held layers by 0.08 eV (3.8%), where the percentages are of those energies' mean size. The moments lie in the slab's held underside, and the calculated crystal has none. They vary by a few μB a cell with the method and the k-mesh, at little cost in energy. r²SCAN+rVV10 would make the clean slab a stronger magnet, and 10 meV an atom lower than without spin, but that state isn't used.", "method": "Plane-wave PAW DFT. rev-vdW-DF2 made the structures and vibrations, from starts that learned potentials proposed, and r²SCAN+rVV10, optB88-vdW and RPBE are single points on those structures. optB88-vdW is close kin to rev-vdW-DF2, so their agreement shows little, and RPBE has no dispersion, so it binds large fragments too weakly. A star marks what is adsorbed. Each fragment is alone in its cell on a clean face, where a film that grows is crowded and rough. Energies are electronic, with no zero-point energy unless they say so. The slab is Ti54Si36, with its lowest 48 atoms held, in a cell of 1.44 nm² by 22.5 Å, with a dipole correction. Its k-mesh is 2×2 shifted for structures and 3×3 shifted for energies, which are extrapolated from a Gaussian smearing of 0.2 eV. Each energy had a search for lower electronic states. rev-vdW-DF2's also tested for a magnet, and the other methods have spin only where it found one. Free molecules and solids were relaxed in rev-vdW-DF2 too, in cells and meshes of their own, and each method has one cutoff for them and the slab. Atoms count as bonded within 1.22 times the sum of their covalent radii plus 0.1 Å, and hollows of different stacking aren't told apart. Wavenumbers are with the slab held still, so by the reduced mass the stretch of a bond to one of its atoms is too low, by up to about half where that atom is much the lighter.", "search": "The learned potential PET-MAD relaxed 112 starts, which were made by docking it at random sites. It then tried 64 changes to the lowest. Another learned potential relaxed 144 more starts. DFT relaxed 3 of the proposed structures.", "known_errors": ["Against 9 binding energies of H, O and small molecules on Ru, Rh and Ir, derived from measurements, the mean absolute error was 0.33 eV (29% of the mean size) in rev-vdW-DF2, 0.49 (43%) in r²SCAN+rVV10, 0.33 (29%) in optB88-vdW and 0.29 (25%) in RPBE. In rev-vdW-DF2, all of them were too strong. RPBE's error is mostly that of NH₃ and two alkanes, which it binds too weakly or not at all. In rev-vdW-DF2, 7 differences between them of over 0.2 eV (0.61 on average) were 25% off, and 100% had the right sign. So rev-vdW-DF2 missed our pass mark (0.2 eV and 25%, with differences under 50% off and 85% right in sign). Trends between faces are barely tested. No measured case had a halogen, a precursor or a large ligand, or was on Mo or a compound.", "A random 75 early fragments were searched again, about three times as hard and from another seed. In rev-vdW-DF2 that found a state over 0.1 eV lower (3% of a mean formation energy) in 6 of them, by at most 0.8 eV. The larger ones among them had had about 50 to 65 starts on PET-MAD, where later ones have 112."], "first_starts_that_became_something_else_on_PET-MAD": {"CO* + O*": 44}, "adsorption_energy_eV": {"reaction": "CO2(g) → CO2*", "rev-vdW-DF2": -2.26, "r²SCAN+rVV10": -2.46, "optB88-vdW": -2.25, "RPBE": -1.46, "range": "1.00 eV, 47% of their mean size (0.21 eV without RPBE)", "signs": "agree"}, "formation_energy_eV": {"reaction": "2 H2O(g) + CH4(g) → CO2* + 4 H2(g)", "rev-vdW-DF2": -0.28, "r²SCAN+rVV10": -0.13, "optB88-vdW": -0.38, "RPBE": 0.56, "range": "0.94 eV, 279% of their mean size (0.25 eV without RPBE)", "signs": "differ, but only by RPBE's"}, "desorption": {"about": "Whole, by detailed balance with an ideal gas, assuming that every collision sticks with no barrier, on 15 sites a nm². It may react sooner. The adsorbate's atoms vibrate harmonically on a rigid slab, with imaginary modes and those under 50 cm⁻¹ raised to that, which understates the entropy of what is loosely bound.", "°C": [200, 300, 400], "rev-vdW-DF2_zero_point_change_on_adsorbing_eV": 0.0, "free_energy_of_adsorption_at_10_Pa_eV": {"rev-vdW-DF2": [-1.08, -0.83, -0.59], "r²SCAN+rVV10": [-1.28, -1.03, -0.79], "optB88-vdW": [-1.07, -0.82, -0.58], "RPBE": [-0.28, -0.04, 0.21]}, "log10_rate_constant_per_s": {"rev-vdW-DF2": [-7.4, -3.3, -0.4], "r²SCAN+rVV10": [-9.5, -5.0, -1.9], "optB88-vdW": [-7.3, -3.2, -0.3], "RPBE": [1.1, 3.7, 5.6], "range": [10.6, 8.7, 7.5], "range_without_RPBE": [2.2, 1.8, 1.6]}}, "in_rev-vdW-DF2": {"bonded": "O to 1 Ti (×2); C to 2 Ti", "bonds_to_the_slab_Å": {"O1–Ti(s)": [2.04], "C2–Ti(s)": [2.13, 2.13], "O3–Ti(s)": [2.04]}, "own_bonds_Å": {"O1–C2": 1.28, "C2–O3": 1.28}, "bader_charge_e": -1.22, "bader_charges_e": {"O1": -1.1, "C2": 0.98, "O3": -1.1}, "work_function_eV": {"clean": 4.54, "with_it": 4.92}, "d_band_centre_of_the_bonded_atoms_when_clean_eV": 0.95, "moment_of_the_cell_μB": {"clean": 2.07, "with_it": 2.6}, "largest_move_of_a_slab_atom_Å": 0.3, "wavenumbers_cm-1": "108 182 231 334 376 420 712 1132 1497", "poses_and_their_eV_above_it_on_the_structures_mesh": [["O to 1 Ti (×2); C to 2 Ti", 0.0], ["O to 2 Ti; C to 3 Ti; O to 1 Ti", 0.2], ["O to 2 Ti (×2); C to 3 Ti", 0.64]], "structure_Å": "O1 0.00 0.00 2.02; C2 -0.48 1.06 1.49; O3 -1.16 2.01 2.02; Ti(s) 0.16 -0.33 0.01; Ti(s) -1.37 2.31 0.01"}, "doubts": ["Some of these results are doubtful; see the notes after them."], "notes_on_the_results": {"doubts": ["It has no spin in r²SCAN+rVV10, which would make the slab a stronger magnet. Its energy includes rev-vdW-DF2's change with spin less the clean slab's, of -0.02 eV.", "It had the program's warning on its electronic state: unconfirmed state."]}, "run_times": ["a search for a fragment's poses with the learned potential PET-MAD (93 atoms): 1,000 s on 16 vCPUs (Intel Xeon).", "relaxations with a learned potential, and not DFT (93 atoms): 14 s on one shared H100.", "rev-vdW-DF2 relaxation of a slab, 4 runs (90 to 93 atoms): 360 to 802 s each on 16 vCPUs (AMD EPYC, Intel Xeon).", "rev-vdW-DF2 single point on a slab, with a search for lower electronic states, 5 runs (90 to 93 atoms): 161 to 2,538 s each on 16 vCPUs (AMD EPYC, Intel Xeon).", "r²SCAN+rVV10 single point on a slab, with a search for lower electronic states, 2 runs (90 to 93 atoms): 187 to 192 s each on 16 vCPUs (AMD EPYC).", "optB88-vdW single point on a slab, with a search for lower electronic states, 2 runs (90 to 93 atoms): 1,510 to 1,603 s each on 16 vCPUs (AMD EPYC, Intel Xeon).", "RPBE single point on a slab, with a search for lower electronic states, 2 runs (90 to 93 atoms): 799 to 897 s each on 16 vCPUs (AMD EPYC).", "rev-vdW-DF2 force constants of an adsorbate by finite differences in the DFT code (93 atoms): 1,130 s on 16 vCPUs (Intel Xeon)."]}